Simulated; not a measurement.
{"formula": "Ca2Sb", "space_group": "P4/nmm", "property": "electric field gradients and quadrupole couplings", "method": {"name": "r²SCAN+rVV10", "program": "dft", "known_error": "In our tests on 74 crystals, none a known magnet or with a U, 83 quadrupole couplings lay typically 10% from the measured ones, but small ones can be far off, and in four salts with nearly degenerate d orbitals Fe's Mössbauer splittings were mostly 1.6 to 3 times too large."}, "notes": ["The gradients are for atoms at rest. Vzz is the tensor's principal value of largest size. A coupling is the size of eQVzz/h, for the isotope's tabulated quadrupole moment Q (Stone, IAEA, INDC(NDS)-0833, 2021). A site's number counts its element's sites in the structure's order.", "Spin–orbit coupling is left out, which can move the gradients at and beside Sb. In our tests it moved some heavy elements' by next to nothing, and Bi's in Bi₂Se₃ by over half.", "The gradients are those of the magnetic state, whose order, uneven filling of the orbitals or slight distortion can give a site a gradient or an asymmetry that the structure's symmetry forbids. Where it makes a site's atoms differ, the largest is given. An NQR line leaves out the hyperfine field of that order, which would split it."], "caution": "Some of these results are doubtful; see the notes after them.", "structure": {"origin_choice": 2, "cell": {"a": 4.676, "c": 8.452}, "sites": [["Ca", "2a", 0.75, 0.25, 0], ["Ca", "2c", 0.25, 0.25, 0.354], ["Sb", "2c", 0.25, 0.25, 0.7303]], "relaxed_in": "r²SCAN+rVV10", "starting_structure": "a calculated one from the Alexandria database"}, "values": {"sites": {"Ca1": {"Vzz_1e21_V_per_m2": -1.82, "asymmetry": 0.0, "isotope": "43Ca", "quadrupole_coupling_size_MHz": 1.79, "highest_NQR_line_MHz": 0.384}, "Ca2": {"Vzz_1e21_V_per_m2": -1.31, "asymmetry": 0.0, "isotope": "43Ca", "quadrupole_coupling_size_MHz": 1.29, "highest_NQR_line_MHz": 0.277}, "Sb": {"Vzz_1e21_V_per_m2": 1.49, "asymmetry": 0.0, "Vzz_axis": "along c (towards a neighbouring Ca)", "isotope": "121Sb", "quadrupole_coupling_size_MHz": 19.6, "highest_NQR_line_MHz": 5.87}}}, "ground_state": {"method": "r²SCAN+rVV10", "program": "dft", "energy_above_hull_meV_per_atom": 57, "magnetic_order": "ferromagnetic", "kind_of_order_is_decided_in_this_method": false}, "notes_on_the_results": {"notes": ["By Löwdin's projections, Sb's p orbital along the axis of Vzz holds 1.40 electrons, and the two across it 1.42 each on average. These counts move charge from anions to cations, so they compare only between sites with like neighbours, and to about 0.03 electron. In our tests an imbalance of under 0.2 electron followed the gradient poorly.", "At Ca1 and Ca2, a coarser mesh of k-points may change the gradient by up to a quarter, or by 0.04 × 10²¹ V/m² where it is small.", "The remaining notes are on the crystal's structure and ground state.", "The crystal lies 57 meV per atom above another structure of this formula, one from the Materials Project in space group I4/mmm.", "The magnetic order is undecided, since the lowest states are too close to rank with confidence. DFT often gives a metal weak moments that the real one lacks, so this one's may not be real."]}, "run_times": {"this_property": ["r²SCAN+rVV10 single point with electric field gradients, 2 runs (6 atoms, spin-polarised): 23 s (2,250 k-points) and 36 s (980 k-points) on 16 vCPUs.", "r²SCAN+rVV10 single point (6 atoms, 512 k-points, spin-polarised): 84 s on 4 vCPUs (Intel Xeon).", "Together these used 21 vCPU-minutes."]}}